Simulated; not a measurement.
{"fragment": "COH", "formula": "CHO", "face": "ε-TaN(10-11)", "about": "Part of a network of reactions for the thermal atomic layer deposition of TaN on itself. The slab was cut from the crystal at rev-vdW-DF2's lattice (a = 5.210, c = 2.913 Å), and is 9.2 Å thick, with its lowest 58% of atoms held and N outermost. In rev-vdW-DF2 it had the lowest surface energy of 12 endings with the film's own formula, of 4 low-index faces that aren't polar, each in its smallest cell. In rev-vdW-DF2's tests of this slab with Cl, CO and an adatom, a finer k-mesh than the energies' moved an energy of adsorption by up to 0.02 eV (0.7%), a wider cell (where the site was the same) by 0.006 eV (0.3%), and more held layers by 0.03 eV (1.1%), where the percentages are of those energies' mean size. Vibrations are taken on a rigid slab, so by the reduced mass the stretch of a bond to one of its N, other than H's, can be a quarter or more too low. The film is taken to be this form of the crystal, though it may grow in another, or be amorphous.", "method": "Plane-wave PAW DFT. rev-vdW-DF2 made the structures and vibrations, from starts that learned potentials proposed, and r²SCAN+rVV10, optB88-vdW and RPBE are single points on those structures. optB88-vdW is close kin to rev-vdW-DF2, so their agreement shows little, and RPBE has no dispersion, so it binds large fragments too weakly. A star marks what is adsorbed. Each fragment is alone in its cell on a clean face, where a film that grows is crowded and rough. Energies are electronic, with no zero-point energy unless they say so. The slab is Ta48N48, with its lowest 56 atoms held, in a cell of 1.12 nm² by 25 Å, with a dipole correction. Its k-mesh is 2×2 shifted for structures and 3×3 shifted for energies, which are extrapolated from a Gaussian smearing of 0.2 eV. Each energy had a search for lower electronic states. rev-vdW-DF2's also tested for a magnet, and the other methods have spin only where it found one. Free molecules and solids were relaxed in rev-vdW-DF2 too, in cells and meshes of their own, and each method has one cutoff for them and the slab. Atoms count as bonded within 1.22 times the sum of their covalent radii plus 0.1 Å, and hollows of different stacking aren't told apart. Wavenumbers are with the slab held still, so by the reduced mass the stretch of a bond to one of its atoms is too low, by up to about half where that atom is much the lighter.", "search": "The learned potential PET-MAD relaxed 40 starts, which were made by docking it at random sites. It then tried 16 changes to the lowest. Another learned potential relaxed 96 more starts. DFT relaxed 2 of the proposed structures.", "known_errors": ["Against 9 binding energies of H, O and small molecules on Ru, Rh and Ir, derived from measurements, the mean absolute error was 0.33 eV (29% of the mean size) in rev-vdW-DF2, 0.49 (43%) in r²SCAN+rVV10, 0.33 (29%) in optB88-vdW and 0.29 (25%) in RPBE. In rev-vdW-DF2, all of them were too strong. RPBE's error is mostly that of NH₃ and two alkanes, which it binds too weakly or not at all. In rev-vdW-DF2, 7 differences between them of over 0.2 eV (0.61 on average) were 25% off, and 100% had the right sign. So rev-vdW-DF2 missed our pass mark (0.2 eV and 25%, with differences under 50% off and 85% right in sign). Trends between faces are barely tested. No measured case had a halogen, a precursor or a large ligand, or was on Mo or a compound.", "A random 75 early fragments were searched again, about three times as hard and from another seed. In rev-vdW-DF2 that found a state over 0.1 eV lower (3% of a mean formation energy) in 6 of them, by at most 0.8 eV. The larger ones among them had had about 50 to 65 starts on PET-MAD, where later ones have 112."], "first_starts_that_became_something_else_on_PET-MAD": {"CO* + H*": 2, "OH* + C*": 1}, "formation_energy_eV": {"reaction": "CH4(g) + H2O(g) → COH* + 2.5 H2(g)", "rev-vdW-DF2": 0.92, "r²SCAN+rVV10": 1.03, "optB88-vdW": 0.86, "RPBE": 1.48, "range": "0.62 eV, 58% of their mean size (0.17 eV without RPBE)", "signs": "agree"}, "in_rev-vdW-DF2": {"bonded": "C to 3 Ta", "bonds_to_the_slab_Å": {"C1–Ta(s)": [2.23, 2.25, 2.31]}, "own_bonds_Å": {"C1–O2": 1.38, "O2–H3": 0.98}, "bader_charge_e": -1.04, "bader_charges_e": {"C1": -0.52, "O2": -1.08, "H3": 0.56}, "work_function_eV": {"clean": 4.28, "with_it": 4.36}, "d_band_centre_of_the_bonded_atoms_when_clean_eV": 0.94, "largest_move_of_a_slab_atom_Å": 0.15, "wavenumbers_cm-1": "136 144 349 413 462 518 1056 1211 3464", "poses_and_their_eV_above_it_on_the_structures_mesh": [["C to 3 Ta", 0.0], ["C to 3 Ta", 0.12]], "structure_Å": "C1 0.00 0.00 0.42; O2 0.17 -0.33 1.75; H3 0.93 -0.95 1.83; Ta(s) 1.44 -0.57 -1.21; Ta(s) -1.91 -0.52 -0.78; Ta(s) 0.15 2.01 -0.52"}, "run_times": ["a search for a fragment's poses with the learned potential PET-MAD (99 atoms): 159 s on 16 vCPUs (AMD EPYC).", "relaxations with a learned potential, and not DFT (99 atoms): 20 s on one shared H100.", "rev-vdW-DF2 relaxation of a slab, 3 runs (96 to 99 atoms): 72 to 138 s each on 16 vCPUs (AMD EPYC, Intel Xeon).", "rev-vdW-DF2 single point on a slab, with a search for lower electronic states, 3 runs (96 to 99 atoms): 51 to 2,023 s each on 16 vCPUs (AMD EPYC, Intel Xeon).", "r²SCAN+rVV10 single point on a slab, with a search for lower electronic states, 2 runs (96 to 99 atoms): 514 to 664 s each on 16 vCPUs (Intel Xeon).", "optB88-vdW single point on a slab, with a search for lower electronic states, 2 runs (96 to 99 atoms): 78 to 182 s each on 16 vCPUs (AMD EPYC, Intel Xeon).", "RPBE single point on a slab, with a search for lower electronic states, 2 runs (96 to 99 atoms): 85 to 153 s each on 16 vCPUs (AMD EPYC, Intel Xeon).", "rev-vdW-DF2 force constants of an adsorbate by finite differences in the DFT code (99 atoms): 801 s on 16 vCPUs (Intel Xeon)."]}